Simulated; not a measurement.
{"formula": "Mn2HfTe4", "space_group": "C2/m", "property": "magnetocrystalline anisotropy and orbital moments", "method": {"name": "r²SCAN with spin–orbit coupling, in the projected form, by second variation", "program": "dft", "known_error": "On insulators with first-row d³ or high-spin d⁵ ions in our tests, it missed the measured anisotropy by up to 0.35 meV per magnetic atom. On eight of those in the DFT code, second variation missed by up to 0.13 meV, which was half of that crystal's measured value, and gave the wrong sign for one with a tiny anisotropy. r²SCAN has no unique form for spins that can tilt. On 60 random magnets with small cells, in the DFT code but with older PAW data and coarser k-meshes, the spin–orbit part in its multicollinear form, which we trust less, differed from the projected form's by a median of 21%, and had the other sign for 6. In the projected form, second variation came within 10% of self-consistent runs for 56 of the 58 of those that had both."}, "notes": ["In the calculated order, spins are opposed in all of the Mn–Mn pairs at 3.56 Å and in none at 4.04 Å. The real crystal's pattern can be another.", "With so heavy an element, second variation can be a third off a self-consistent result.", "None of the insulators with first-row d³ or high-spin d⁵ ions that we set against measurement had a measured anisotropy over 0.3 meV per magnetic atom. Where the calculated one was larger, PBE and r²SCAN have differed by as much as a factor of two or three.", "The anisotropy is for 0 K, and includes the dipolar energy. We haven't tested the orbital moments against measurements.", "An element's sites are numbered as they come in the structure.", "The remaining notes are on the crystal's structure and ground state.", "r²SCAN+rVV10 can choose the wrong magnetic order, or give one to a crystal that really has none."], "caution": "The crystal's structure or ground state is in some doubt; see the notes after the results.", "structure": {"cell": {"a": 14.622, "b": 4.045, "c": 7.173, "beta": 117.59}, "sites": [["Mn", "4i", 0.2598, 0, 0.3059], ["Hf", "2a", 0, 0, 0], ["Te", "4i", 0.1124, 0, 0.4475], ["Te", "4i", 0.3654, 0, 0.0301]], "relaxed_in": "r²SCAN+rVV10", "starting_structure": "a calculated one from the Alexandria database"}, "values": {"anisotropy_constant_MJ_per_m3": 1.56, "anisotropy_energy_meV_per_magnetic_atom": 0.91, "easy_axis": "[0.07 0 1]", "hard_axis": "b", "direction_is_clear_of_the_known_error": true, "orbital_moments_μB": {"spins along [0.07 0 1]": {"Mn": 0.041, "Te1": -0.004, "Te2": -0.002}, "spins along [1 0 0.71]": {"Mn": 0.028, "Te1": -0.008, "Te2": 0.001}}}, "ground_state": {"method": "r²SCAN+rVV10", "program": "dft", "energy_above_hull_meV_per_atom": 57, "magnetic_order": "antiferromagnetic"}, "notes_on_the_results": {"notes": ["Spin–orbit coupling is added to the collinear state by second variation. In r²SCAN the spin moments within atomic spheres are Mn ±4.29 μB. Without spin–orbit coupling, and on a rough k-mesh, the gap is about 0.1 eV.", "The easiest direction is [0.07 0 1]. Spins along [1 0 0.71] cost 0.91 meV per magnetic atom more, and along b, the hardest, 0.95. The barrier between the first two is K = 1.56 MJ/m³, to within about 0.17 from the k-points and their smearing.", "In meV per magnetic atom, the energy along [1 0 0.71] less that along [0.07 0 1] is made of +0.97 from spin–orbit coupling in second variation and −0.05 from the dipolar fields between the atoms (without a sample's shape). Half the change in each element's spin–orbit energy is Mn +0.16, Hf +0.13, Te +0.73. That splits what two elements cause together equally between them, and would add up to the first part if second order were exact.", "Orbital moments are means over a site's atoms, projected on orthogonalised (Löwdin) atomic orbitals, in second variation, and positive where parallel to the atom's spin.", "The dipolar part is summed over the spin density of the run without spin–orbit coupling. It leaves out each atom's field on itself, taking an atom to be all the points that lie nearest to it.", "In its projected form, r²SCAN sees the spin density only along the direction that is being tested, so a tilt of the spins away from that direction has no exchange field.", "The finest k-mesh has 2,916 points, with a smearing of 0.05 eV. The directions are compared by their free energies at that smearing. The PAW data and the cutoff, of 528 eV, are the defaults of the DFT code.", "The remaining notes are on the crystal's structure and ground state.", "Calculated moments can open a gap as narrow as this crystal's in one that is really a metal, as r²SCAN's do in TaSe₂, though a real gap may also be wider."]}, "run_times": {"this_property": ["r²SCAN single point (7 atoms, 108 k-points, spin-polarised): 69 s on 4 vCPUs (Intel Xeon).", "NumPy and SciPy, dipolar sum over the spin density: 8 s on 4 vCPUs (Intel Xeon).", "r²SCAN single point with force-theorem magnetic anisotropy, continued from the converged state, 2 runs (7 atoms, 108 k-points, spin-polarised): 7.3 min (864-point k-mesh for the non-self-consistent bands) and 23 min (2,916-point k-mesh for the non-self-consistent bands) on 4 vCPUs (Intel Xeon).", "Together these used 2.1 vCPU-hours."]}}